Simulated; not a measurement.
{"formula": "CoSi2", "space_group": "Fm-3m", "property": "the elastic constants, and the bulk, shear and Young's moduli, in HSE06", "method": {"name": "small strains in HSE06, starting from the crystal as relaxed in HSE06", "program": "dft", "run_in": "HSE06", "as_run": ["The DFT code strained the relaxed crystal in HSE06. Its stresses are corrected for a coarse k-mesh by runs of r²SCAN. r²SCAN has next to no gap there, so that correction is rough."], "in_general": "The crystal is relaxed in HSE06, with D3 dispersion if its ground state is in HSE06+D3 or has layers, chains or molecules, and strained slightly along each independent direction, in its magnetic order. Each cell's atoms are relaxed on a coarse k-mesh, and r²SCAN's change of stress on a fine one corrects for that, except in magnetic, correlated or nearly gapless insulators. The moduli are Hill's means at 0 K. The DFT code relaxes the crystal and each strained cell's atoms, and gives the stresses. Our own scripts combine them and fit the constants."}, "caution": "Some of these results are doubtful; see the notes after them.", "structure": {"cell": {"a": 5.296}, "sites": [["Co", "4a", 0, 0, 0], ["Si", "8c", 0.25, 0.25, 0.25]], "relaxed_in": "HSE06", "starting_structure": "a measured one from the Crystallography Open Database"}, "values": {"bulk_modulus_in_HSE06_in_GPa": 204, "shear_modulus_in_HSE06_in_GPa": 73, "Young's_modulus_in_HSE06_in_GPa": 195}, "notes_on_the_results": {"notes": ["The DFT code strained the relaxed crystal in HSE06. Its stresses are corrected for a coarse k-mesh by runs of r²SCAN. r²SCAN has next to no gap there, so that correction is rough.", "Elastic constants in GPa (atoms relaxed under strains of about 2%): C₁₁ = 272, C₁₂ = 170, C₄₄ = 92.1.", "A polycrystal, by Hill's mean: bulk modulus 204 GPa, shear modulus 72.7 GPa, Young's modulus 195 GPa, Poisson's ratio 0.34.", "With 1,000 k-points on the coarse mesh in place of 729, the bulk and shear moduli are 204 and 73.9 GPa, and single strains' stiffnesses move by up to 4%.", "Held at the hybrid's lattice and not its own, and with its atoms relaxed, r²SCAN gives a bulk modulus of 208 GPa and a shear modulus of 81.6 GPa."], "on_the_method": {"caveats": ["With 1,000 k-points on the coarse mesh in place of 729, the bulk and shear moduli are 204 and 73.9 GPa, and single strains' stiffnesses move by up to 4%."]}}, "run_times": {"this_calculation": ["r²SCAN relaxation in a fixed cell for the elastic constants (3 atoms, 20×20×20 k-mesh, 1 step): 5 s on 4 vCPUs (AMD EPYC).", "r²SCAN relaxation in a fixed cell for the elastic constants, 2 runs (3 atoms, 20×20×20 k-mesh, 4 steps): 12 to 30 s each on 16 vCPUs.", "HSE06 relaxation in a fixed cell for the elastic constants, 2 runs (3 atoms, 9×9×9 k-mesh): 48 s (3 steps) and 51 s (4 steps) on 16 vCPUs (AMD EPYC).", "r²SCAN single point for the elastic constants, 6 runs (3 atoms): from 2 s (9×9×9 k-mesh) to 12 s (20×20×20 k-mesh) on 4 vCPUs (AMD EPYC), summing to 36 s.", "HSE06 single point for the elastic constants, 2 runs (3 atoms, 10×10×10 k-mesh): 32 to 44 s each on 16 vCPUs (AMD EPYC).", "Together these used 61 vCPU-minutes."]}}